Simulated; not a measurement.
{"formula": "LaNiIrAl5", "space_group": "Imm2", "property": "Mössbauer parameters", "of": {"nucleus": "193Ir"}, "method": {"name": "r²SCAN", "program": "dft", "known_error": "These runs use's own PAW data, which differ from the ground state's."}, "notes": ["Spin–orbit coupling is left out, which can move the gradients at and beside Ir. In our tests it moved some heavy elements' by next to nothing, and Bi's in Bi₂Se₃ by over half."], "values": {"sites": {"Ir": {"isomer_shift_mm_per_s": 1.19, "quadrupole_splitting_mm_per_s": 0.46, "Vzz_1e21_V_per_m2": 2.99, "asymmetry": 0.2, "Vzz_axis": "along a"}}}, "structure": {"cell": {"a": 4.062, "b": 7.143, "c": 9.821}, "sites": [["La", "2a", 0, 0, 0], ["Ni", "2b", 0, 0.5, 0.2428], ["Ir", "2b", 0, 0.5, 0.7705], ["Al", "2b", 0, 0.5, 0.0124], ["Al", "4d", 0, 0.1849, 0.6648], ["Al", "4d", 0, 0.1928, 0.3425]], "relaxed_in": "r²SCAN", "starting_structure": "a calculated one from the Open Quantum Materials Database"}, "ground_state": {"method": "r²SCAN", "program": "dft", "energy_above_hull_meV_per_atom": 36, "magnetic_order": "none"}, "notes_on_the_results": {"notes": ["The parameters are for atoms at rest. Velocities are for the γ ray of 73 keV. The splitting has the sign of eQVzz, for the ground level's tabulated quadrupole moment Q of +751 mb (Stone, IAEA, INDC(NDS)-0833, 2021).", "By Löwdin's projections in the DFT code, Ir's d orbitals hold 8.25 electrons, and dxy + dx²−y² − (dxz + dyz)/2 − dz² is −0.03, with z along the axis of Vzz. These counts move charge from anions to cations, so they compare only between sites with like neighbours, and to about 0.03 electron. A positive imbalance makes Vzz more positive, but uneven p orbitals, which aren't counted, often outweigh it.", "The isomer shift is against Ir metal, from the density at the nucleus by a straight line that is fitted to the measured shifts of 7 sites. So few sites make the known error itself unsure, and five of them are complex ions, which we calculated in salts of our own choice."]}, "run_times": {"this_property": ["r²SCAN single point with electric field gradients (8 atoms, 2,880 k-points): 2.3 min on 4 vCPUs (Intel Xeon).", "r²SCAN single point with electric field gradients on a coarser k-mesh as a check (8 atoms, 1,536 k-points): 35 s on 4 vCPUs (Intel Xeon).", "r²SCAN single point (8 atoms, 640 k-points): 35 s on 4 vCPUs (AMD EPYC).", "Together these used 14 vCPU-minutes."]}}